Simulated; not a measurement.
{"series": "CHCHCHCHCH* + O* → CHCHCHCHC* + OH*, on the clean faces of conductors", "what_changes": "the face", "about": "These values are gathered from the members' own records, and the series may have further members that aren't given here. A pair of members is compared in the methods that have both. The methods disagree on it if two put it in opposite orders, each by more than any stated margin, and it's otherwise too close to tell if one is within that margin. Signs are counted likewise. A percentage is null where the mean size is within the margin. Agreement between methods doesn't show that they're right.", "quantities": [{"quantity": "the reaction's energy, in eV", "methods_and_checks": ["Plane-wave PAW DFT. rev-vdW-DF2 made the structures and vibrations, from starts that learned potentials proposed, and r²SCAN+rVV10, optB88-vdW and RPBE are single points on those structures. optB88-vdW is close kin to rev-vdW-DF2, so their agreement shows little, and RPBE has no dispersion, so it binds large fragments too weakly. A star marks what is adsorbed. Each fragment is alone in its cell on a clean face, where a film that grows is crowded and rough. Energies are electronic, with no zero-point energy unless they say so. Against 9 binding energies of H, O and small molecules on Ru, Rh and Ir, derived from measurements, the mean absolute error was 0.33 eV (29% of the mean size) in rev-vdW-DF2, 0.49 (43%) in r²SCAN+rVV10, 0.33 (29%) in optB88-vdW and 0.29 (25%) in RPBE. In rev-vdW-DF2, all of them were too strong. RPBE's error is mostly that of NH₃ and two alkanes, which it binds too weakly or not at all. In rev-vdW-DF2, 7 differences between them of over 0.2 eV (0.61 on average) were 25% off, and 100% had the right sign. So rev-vdW-DF2 missed our pass mark (0.2 eV and 25%, with differences under 50% off and 85% right in sign). Trends between faces are barely tested. No measured case had a halogen, a precursor or a large ligand, or was on Mo or a compound."], "members": [{"member": "Co(0001)", "rev-vdW-DF2": 0.13, "r²SCAN+rVV10": 0.24, "optB88-vdW": 0.08, "RPBE": 0.07}, {"member": "Ir(111)", "rev-vdW-DF2": -0.01, "r²SCAN+rVV10": -0.11, "optB88-vdW": 0.03, "RPBE": -0.06}, {"member": "Pt(111)", "rev-vdW-DF2": -0.07, "r²SCAN+rVV10": -0.11, "optB88-vdW": -0.03, "RPBE": -0.13}, {"member": "Rh(111)", "rev-vdW-DF2": 0.04, "r²SCAN+rVV10": -0.03, "optB88-vdW": 0.05, "RPBE": 0.07}, {"member": "Ru(0001)", "rev-vdW-DF2": 0.25, "r²SCAN+rVV10": 0.29, "optB88-vdW": 0.23, "RPBE": 0.2}, {"member": "Ru(10-11)", "rev-vdW-DF2": -0.1, "r²SCAN+rVV10": -0.16, "optB88-vdW": -0.09, "RPBE": -0.03}, {"member": "W(110)", "rev-vdW-DF2": 0.71, "r²SCAN+rVV10": 0.73, "optB88-vdW": 0.64, "RPBE": 0.61}], "agreement": {"margin": 0.05, "all methods but RPBE": {"on_each_member's_sign": {"agree": 4, "disagree": 0, "too_close_to_tell": 3}, "on_each_pair's_order": {"agree": 14, "disagree": 0, "too_close_to_tell": 7}}, "all methods": {"on_each_member's_sign": {"agree": 3, "disagree": 0, "too_close_to_tell": 4}, "on_each_pair's_order": {"agree": 14, "disagree": 1, "too_close_to_tell": 6}}, "r²SCAN+rVV10 against rev-vdW-DF2": {"on_each_member's_sign": {"agree": 5, "disagree": 0, "too_close_to_tell": 2}, "on_each_pair's_order": {"agree": 16, "disagree": 0, "too_close_to_tell": 5}, "mean_difference": -0.0143, "mean_absolute_difference_as_percent_of_the_mean_size": 33.6, "mean_absolute_difference_in_changes_between_members_as_percent_of_their_mean_size": 29.0}, "optB88-vdW against rev-vdW-DF2": {"on_each_member's_sign": {"agree": 4, "disagree": 0, "too_close_to_tell": 3}, "on_each_pair's_order": {"agree": 17, "disagree": 0, "too_close_to_tell": 4}, "mean_difference": -0.00571, "mean_absolute_difference_as_percent_of_the_mean_size": 18.3, "mean_absolute_difference_in_changes_between_members_as_percent_of_their_mean_size": 16.8}, "RPBE against rev-vdW-DF2": {"on_each_member's_sign": {"agree": 4, "disagree": 0, "too_close_to_tell": 3}, "on_each_pair's_order": {"agree": 17, "disagree": 0, "too_close_to_tell": 4}, "mean_difference": -0.0314, "mean_absolute_difference_as_percent_of_the_mean_size": 32.1, "mean_absolute_difference_in_changes_between_members_as_percent_of_their_mean_size": 21.8}}}, {"quantity": "the barrier, as the rise from the reactants to the highest of them, the top and the products, in eV", "methods_and_checks": ["Plane-wave PAW DFT. rev-vdW-DF2 made the structures and vibrations, from starts that learned potentials proposed, and r²SCAN+rVV10, optB88-vdW and RPBE are single points on those structures. optB88-vdW is close kin to rev-vdW-DF2, so their agreement shows little, and RPBE has no dispersion, so it binds large fragments too weakly. A star marks what is adsorbed. Each fragment is alone in its cell on a clean face, where a film that grows is crowded and rough. Energies are electronic, with no zero-point energy unless they say so. Against 15 barriers of small molecules on Ru, Rh, Ir and NiAl, derived from measurements (three are those of functionals that match molecular beams, one of them RPBE), the mean absolute error was 0.41 eV (46% of the mean size) in rev-vdW-DF2, 0.50 (55%) in r²SCAN+rVV10, 0.35 (39%) in optB88-vdW and 0.16 (18%) in RPBE. On average rev-vdW-DF2 put the 7 from the gas 0.56 eV (77%) too low, the 5 splittings on the surface 0.29 eV (31%) too low and the 3 recombinations 0.28 eV (22%) too high. In rev-vdW-DF2, 29 differences between them of over 0.2 eV (0.87 on average) were 58% off, and 86% had the right sign. So rev-vdW-DF2 missed our pass mark (0.2 eV and 25%, with differences under 50% off and 85% right in sign). RPBE met it. Trends between faces are barely tested. No measured case had a halogen, a precursor or a large ligand, or was on Mo or a silicide."], "members": [{"member": "Co(0001)", "rev-vdW-DF2": 1.11, "r²SCAN+rVV10": 1.22, "optB88-vdW": 1.11, "RPBE": 1.06}, {"member": "Ir(111)", "rev-vdW-DF2": 1.38, "r²SCAN+rVV10": 1.4, "optB88-vdW": 1.46, "RPBE": 1.4}, {"member": "Pt(111)", "rev-vdW-DF2": 1.29, "r²SCAN+rVV10": 1.41, "optB88-vdW": 1.31, "RPBE": 1.28}, {"member": "Rh(111)", "rev-vdW-DF2": 1.29, "r²SCAN+rVV10": 1.36, "optB88-vdW": 1.34, "RPBE": 1.34}, {"member": "Ru(0001)", "rev-vdW-DF2": 1.39, "r²SCAN+rVV10": 1.52, "optB88-vdW": 1.41, "RPBE": 1.37}, {"member": "Ru(10-11)", "rev-vdW-DF2": 1.27, "r²SCAN+rVV10": 1.39, "optB88-vdW": 1.23, "RPBE": 1.26}, {"member": "W(110)", "rev-vdW-DF2": 1.2, "r²SCAN+rVV10": 1.28, "optB88-vdW": 1.24, "RPBE": 1.25}], "agreement": {"margin": 0.05, "all methods but RPBE": {"on_each_member's_sign": {"agree": 7, "disagree": 0}, "on_each_pair's_order": {"agree": 13, "disagree": 0, "too_close_to_tell": 8}}, "all methods": {"on_each_member's_sign": {"agree": 7, "disagree": 0}, "on_each_pair's_order": {"agree": 11, "disagree": 0, "too_close_to_tell": 10}}, "r²SCAN+rVV10 against rev-vdW-DF2": {"on_each_member's_sign": {"agree": 7, "disagree": 0}, "on_each_pair's_order": {"agree": 14, "disagree": 0, "too_close_to_tell": 7}, "mean_difference": 0.0929, "mean_absolute_difference_as_percent_of_the_mean_size": 7.3, "mean_absolute_difference_in_changes_between_members_as_percent_of_their_mean_size": 38.5}, "optB88-vdW against rev-vdW-DF2": {"on_each_member's_sign": {"agree": 7, "disagree": 0}, "on_each_pair's_order": {"agree": 16, "disagree": 0, "too_close_to_tell": 5}, "mean_difference": 0.0243, "mean_absolute_difference_as_percent_of_the_mean_size": 2.8, "mean_absolute_difference_in_changes_between_members_as_percent_of_their_mean_size": 39.3}, "RPBE against rev-vdW-DF2": {"on_each_member's_sign": {"agree": 7, "disagree": 0}, "on_each_pair's_order": {"agree": 14, "disagree": 0, "too_close_to_tell": 7}, "mean_difference": 0.00429, "mean_absolute_difference_as_percent_of_the_mean_size": 2.4, "mean_absolute_difference_in_changes_between_members_as_percent_of_their_mean_size": 38.5}}}]}